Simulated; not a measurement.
{"formula": "Cu3TaTe2S2", "space_group": "Cmm2", "property": "phonon spectrum", "method": {"name": "harmonic phonons by finite displacements in r²SCAN", "program": "The DFT code for the forces and phonopy 4.13 for the interpolation, with our own scripts for the force constants and sums", "known_error": "In our tests of r²SCAN on insulators without moments, the highest optical frequency at Γ, without any longitudinal shift, was typically 1.3% from the measured one (91 crystals) and the entropy at 298 K 1.2% (62), with nine in ten within about 6 and 4%, but one soft polar mode was 30% too low."}, "notes": ["The force constants are from frozen waves at 6 distinct wavevectors, on a superlattice that is at least 11 Å across.", "The LO–TO splitting is from Born charges and ε∞ found by perturbation theory with r²SCAN.", "The optical frequencies at Γ are without the shift of the longitudinal modes.", "The sums over the modes are given whether or not the crystal survives to each temperature, and leave out anharmonicity and thermal expansion.", "An instability between the calculated wavevectors could be missed, as could a weak one to a uniform strain.", "The Debye temperature is that of a Debye spectrum with the same mean frequency, and can lie far from the usual one, which rests on the sound waves.", "The dispersion's lines are in the reciprocal axes of the conventional cell, and run from Γ up to the wave that doubles the primitive cell. A point with * is interpolated, which is least sure for the lowest branches, and can make a real mode imaginary. At ζ = 0 the longitudinal modes have their shift for that direction.", "Wavevectors q are in the reciprocal axes of the conventional cell.", "The values leave out spin–orbit coupling.", "The remaining notes are on the crystal's structure and ground state.", "r²SCAN puts Cu's and Ag's filled d levels too high, so such a compound's gap is typically 0.6 to 1.1 eV too narrow, and can close."], "values": {"has_imaginary_modes": false, "highest_frequency_cm-1": 413, "optical_frequencies_at_gamma_cm-1": [70, 76, 79, 109, 119, 121, 132, 134, 140, 140, 155, 161, 164, 218, 228, 228, 241, 248, 254, 402, 409], "highest_longitudinal_frequency_at_gamma_cm-1": 413, "frequencies_at_zone_boundary_cm-1": {"q = (0, 0, 1/2)": [36, 38, 60, 71, 74, 80, 111, 112, 122, 128, 133, 138, 139, 154, 167, 170, 210, 229, 233, 242, 243, 258, 400, 412], "q = (1/2, 1/2, 0)": [36, 47, 67, 67, 73, 83, 112, 115, 124, 125, 129, 134, 147, 149, 163, 166, 216, 226, 233, 239, 252, 253, 404, 407], "q = (1, 0, 1/2)": [39, 43, 48, 74, 82, 89, 101, 107, 121, 130, 131, 144, 153, 154, 167, 170, 218, 231, 234, 236, 250, 251, 409, 412], "q = (1, 0, 0)": [39, 58, 59, 74, 76, 82, 110, 114, 124, 125, 127, 143, 143, 151, 165, 166, 219, 226, 234, 235, 252, 257, 406, 409], "q = (1/2, 1/2, 1/2)": [43, 62, 68, 69, 76, 83, 98, 116, 125, 126, 131, 134, 148, 153, 168, 169, 211, 226, 238, 240, 246, 254, 404, 410]}, "dispersion_cm-1": {"(ζ, 0, 0)": {"ζ = 0": [0, 0, 0, 70, 76, 79, 109, 119, 121, 133, 134, 140, 140, 155, 161, 164, 218, 228, 229, 241, 250, 254, 402, 409], "ζ = 1/4*": [17, 21, 39, 72, 74, 78, 109, 117, 122, 131, 134, 137, 140, 154, 161, 165, 217, 229, 229, 241, 250, 254, 402, 408], "ζ = 1/2*": [34, 39, 66, 72, 74, 77, 110, 115, 123, 129, 129, 138, 141, 153, 162, 166, 215, 229, 230, 239, 251, 254, 403, 407], "ζ = 3/4*": [43, 50, 65, 76, 76, 77, 112, 118, 119, 124, 128, 141, 143, 152, 164, 166, 217, 227, 233, 236, 252, 256, 405, 408], "ζ = 1": [39, 58, 59, 74, 76, 82, 110, 114, 124, 125, 127, 143, 143, 151, 165, 166, 219, 226, 234, 235, 252, 257, 406, 409]}, "(0, ζ, 0)": {"ζ = 0": [0, 0, 0, 70, 76, 79, 109, 119, 121, 132, 134, 140, 140, 155, 161, 164, 218, 228, 229, 241, 248, 254, 409, 410], "ζ = 1/4*": [20, 21, 33, 69, 73, 80, 110, 119, 121, 129, 132, 140, 143, 153, 162, 164, 218, 228, 230, 240, 250, 253, 408, 410], "ζ = 1/2*": [37, 39, 60, 65, 70, 80, 112, 120, 121, 124, 130, 140, 147, 149, 164, 164, 218, 227, 232, 237, 253, 254, 406, 410], "ζ = 3/4*": [44, 51, 58, 72, 77, 79, 113, 113, 123, 126, 126, 141, 146, 150, 165, 166, 219, 226, 234, 236, 252, 256, 406, 409], "ζ = 1": [39, 58, 59, 74, 76, 82, 110, 114, 124, 125, 127, 143, 143, 151, 165, 166, 219, 226, 234, 235, 252, 257, 406, 409]}, "(0, 0, ζ)": {"ζ = 0": [0, 0, 0, 70, 76, 79, 109, 119, 121, 132, 134, 140, 140, 155, 161, 164, 218, 228, 229, 241, 248, 255, 402, 413], "ζ = 1/8*": [12, 13, 25, 69, 76, 79, 109, 118, 121, 132, 133, 140, 140, 155, 162, 165, 217, 228, 229, 242, 247, 255, 402, 413], "ζ = 1/4*": [24, 24, 47, 66, 77, 78, 110, 116, 121, 131, 133, 139, 139, 154, 165, 166, 215, 229, 230, 242, 246, 256, 401, 413], "ζ = 3/8*": [33, 34, 62, 64, 75, 80, 112, 113, 121, 129, 133, 138, 139, 154, 167, 168, 212, 229, 232, 243, 243, 257, 400, 412], "ζ = 1/2": [36, 38, 60, 71, 74, 80, 111, 112, 122, 128, 133, 138, 139, 154, 167, 170, 210, 229, 233, 242, 243, 258, 400, 412]}}, "density_of_states": {"bin_width_cm-1": 25, "percent_of_modes": [0, 6, 12, 6, 13, 17, 12, 0, 4, 15, 6, 0, 0, 0, 0, 0, 8]}, "mean_frequency_cm-1": 166, "mean_frequency_by_element_cm-1": {"Cu": 128, "Ta": 155, "Te": 123, "S": 271}, "debye_temperature_of_the_mean_frequency_K": 318, "widest_gap_cm-1": 142, "branch_groups": [{"branches": 6, "range_cm-1": [0, 89], "kinetic_energy_percent": {"Cu": 40, "Te": 38, "Ta": 15}}, {"branches": 10, "range_cm-1": [98, 170], "kinetic_energy_percent": {"Cu": 60, "Te": 26, "Ta": 11}}, {"branches": 1, "range_cm-1": [209, 219], "kinetic_energy_percent": {"Te": 58, "Ta": 25}}, {"branches": 5, "range_cm-1": [226, 258], "kinetic_energy_percent": {"S": 69, "Cu": 11, "Te": 10}}, {"branches": 2, "range_cm-1": [400, 413], "kinetic_energy_percent": {"S": 86, "Ta": 13}}], "zero_point_energy_meV_per_atom": 30.8, "vibrational_free_energy_meV_per_atom": {"50 K": 30, "100 K": 25, "200 K": 4, "298 K": -28, "600 K": -169, "1000 K": -416}, "vibrational_entropy_J_per_K_mol_atoms": {"50 K": 4.9, "100 K": 13.4, "200 K": 26.8, "298 K": 35.8, "600 K": 52.6, "1000 K": 65.2}, "isochoric_heat_capacity_J_per_K_mol_atoms": {"50 K": 8.5, "100 K": 16.2, "200 K": 21.7, "298 K": 23.3, "600 K": 24.5, "1000 K": 24.8}, "isochoric_specific_heat_at_298_K_J_per_g_K": 0.27, "mean_on_site_force_constant_N_per_m": {"Cu": 70, "Ta": 364, "Te": 141, "S": 157}, "rms_displacement_along_one_axis_at_298_K_Å": {"Cu": 0.119, "Ta": 0.081, "Te": 0.1, "S": 0.1}, "rms_displacement_along_one_axis_at_0_K_Å": {"Cu": 0.05, "Ta": 0.03, "Te": 0.038, "S": 0.05}, "rms_displacement_by_axis_at_298_K_Å": {"Cu": {"a": 0.114, "b": 0.123, "c": 0.119}, "Ta": {"a": 0.077, "b": 0.083, "c": 0.082}, "Te": {"a": 0.088, "b": 0.108, "c": 0.103}, "S": {"a": 0.104, "b": 0.095, "c": 0.101}}}, "structure": {"cell": {"a": 7.975, "b": 8.298, "c": 5.691}, "sites": [["Cu", "2a", 0, 0, 0], ["Cu", "4c", 0.25, 0.25, 0.4702], ["Ta", "2a", 0, 0, 0.4893], ["Te", "4d", 0.2724, 0, 0.7524], ["S", "4e", 0, 0.2257, 0.2532]], "relaxed_in": "r²SCAN", "starting_structure": "a calculated one, made by putting other elements into a structure from the Materials Project or the Crystallography Open Database and relaxing it with the learned potential PET-OMat"}, "ground_state": {"method": "r²SCAN", "program": "dft", "energy_above_hull_meV_per_atom": 5, "magnetic_order": "none"}, "notes_on_the_results": {"notes": ["The zone's boundary is listed only where a wave doubles the cell. The softest mode there has 45% of its kinetic energy on Te, 26% on Cu and 24% on Ta, and moves the atoms mostly along b."]}, "run_times": {"this_property": ["r²SCAN single point, 15 runs (8 atoms, 128 k-points): 17 to 27 s each on 4 vCPUs (AMD EPYC), summing to 6.0 min.", "r²SCAN single point, 49 runs (16 atoms): from 13 s to 19 s (both of those: 64 k-points) on 16 vCPUs (AMD EPYC), summing to 13 min.", "r²SCAN DFPT permittivity and Born charges with their ground state (8 atoms, 96 k-points, further k-points of its own for the field's response): 24 s on 16 vCPUs (AMD EPYC).", "phonopy, phonon spectrum and thermal properties from given force constants (8 atoms): 2 s on 4 vCPUs (AMD EPYC).", "phonopy, phonon density of states from given force constants (8 atoms): 2 s on 4 vCPUs (AMD EPYC).", "phonopy, phonon dispersion from given force constants (8 atoms): 1 s on 4 vCPUs (AMD EPYC).", "Together these used 3.9 vCPU-hours."]}}